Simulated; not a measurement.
{"formula": "TiO2", "space_group": "P4_2/mnm", "property": "point defect", "of": {"defect": "C on Ti's site"}, "method": {"name": "DD-RSH-CAM supercell at one k-point, with the atoms relaxed from where r²SCAN left them after a search in PBEsol, and corrected for its size, with r²SCAN's changes of energy in a larger supercell of 192 atoms", "program": "VASP 6.6.1, with our DFT code for the band gap and the permittivities, and pydefect 0.10.1 for the correction", "known_error": "This sort of defect wasn't checked systematically, but donors' levels deeper than 0.1 eV were 0.4 eV from measured ones on average, and anion vacancies' 0.2 eV; those tests had no larger supercell and no relaxation in the hybrid. This method failed a later check on impurities of many sorts, though it would have passed without the cases in Ge. It missed 6 of 24 measured levels, and we allowed at most a fifth. With each missed one put at a band edge, it was off by 19% of the gap on average, and a guess of mid-gap by 28%. That leaves out 82 more, which it hadn't settled or hadn't been run for. Of the 17 in hosts other than Ge it missed 3, and was off by 14%, against that guess's 25%."}, "notes": ["Charges from +4 to −2 were calculated, in a supercell of 78 atoms whose images lie 9.7 Å apart. There, at one mean-value k-point, away from Γ, VASP relaxed 36 defect structures with PBEsol, and then, with r²SCAN, the best at each charge that the defect held. A relaxation stops, often at its first step in the second functional, once it is predicted to gain under 4 meV more in the first or 8 meV in the second, and that gain is counted. One that runs out of steps may have up to 50 meV left. The size correction (after Kumagai and Oba) uses a static permittivity of over 200.", "An electron that might trap itself beside it wasn't sought. This C has no valence electron left to give once the defect's charge is 0, so at +4 the further holes are on the host's atoms. Only the nearest neighbours are listed, so longer bonds may be left out.", "The remaining notes are on the crystal's structure and ground state.", "A real form can lie above another if it is made at high pressure or temperature. DFT can also misrank two forms, as r²SCAN puts rutile above anatase, and hcp Co above bcc.", "The gap in r²SCAN is typically 20 to 30% too narrow, by our tests."], "caution": "Some of these results are doubtful; see the notes after them.", "structure": {"cell": {"a": 4.597, "c": 2.954}, "sites": [["Ti", "2a", 0, 0, 0], ["O", "4f", 0.3046, 0.3046, 0]], "relaxed_in": "r²SCAN", "starting_structure": "a measured one from the Crystallography Open Database"}, "values": {"host_band_gap_eV": 4.07, "stable_charges": [4, 0], "transition_levels": [{"charges": "+4/0", "above_valence_band_eV": 1.26, "below_conduction_band_eV": 2.81}]}, "ground_state": {"method": "r²SCAN", "program": "our DFT code", "energy_above_hull_meV_per_atom": 14, "magnetic_order": "none"}, "notes_on_the_results": {"notes": ["VASP then relaxed the perfect cell and six of the defect's structures in DD-RSH-CAM, on the same lattice. The perfect cell's atoms moved by up to 0.01 Å, which gained 0.06 eV, and the defect's structures were given the same moves beforehand. The valence-band top is the perfect cell's highest level, moved by r²SCAN's step from its k-point to the true top. The gap of 4.07 eV is DD-RSH-CAM's by our DFT code on r²SCAN's structure, plus the 0.02 eV by which relaxing widened it at the cell's k-point. DD-RSH-CAM's share of exact exchange falls from 100% at short range to 14% at long range, which is the inverse of the crystal's electronic permittivity, and is half way between at 0.3 Å. Where a band edge is made of d levels whose shell isn't full, DD-RSH-CAM's gap can be far too wide: by 1 to 3 eV in the monoxides from MnO to NiO (Liu et al., 2020, J. Phys.: Condens. Matter 32, 015502). In our tests it is 0.7 eV too wide in TiO₂, whose shell is empty, and in LiCoO₂, whose cobalt has no moment, it is 6.5 eV where HSE06 gives 4.2.", "With r²SCAN, VASP also relaxed the states that are stable or nearly so in a larger supercell, of 192 atoms whose images lie 13.0 Å apart, and corrected them likewise. That changed their energies by +0.55 eV at +4, +0.28 eV at +3, +0.33 eV at +2 and −0.05 eV at 0. DD-RSH-CAM wasn't run in that cell, and its energies at those charges are given the same changes. A still larger cell might move a level by up to as much again, either way.", "As the Fermi level rises through the gap, the defect's charge goes from +4 to 0. (+4/0) lies 1.26 eV above the valence-band top and 2.81 eV below the conduction-band bottom. It takes more than one electron at once (negative U), and there the charge +3 lies 0.51 eV higher, +2 lies 1.23 eV higher and +1 lies 0.29 eV higher. No negative state was found to be stable in the gap.", "Counting from the valence-band top, the study from r²SCAN's energies, in HSE06's gap of 3.4 eV, has (+4/0) at 0.67 eV. That puts (+4/0) 2.71 eV below HSE06's conduction-band bottom.", "At a charge of 0, it has 3 O at 1.28 Å, where Ti had 6 O at 1.94 to 1.99 Å (of which 3 O are now 2.90 to 2.97 Å away), and lies 1.1 Å off the site. At a charge of +4, it has 3 O at 1.29 Å, where Ti had 6 O at 1.94 to 1.99 Å (of which 3 O are now 2.27 to 2.89 Å away), and lies 1.1 Å off the site, and one O atom has moved 1.8 Å off its site, and two O have formed a bond of 1.39 Å.", "The defect's own relaxation in DD-RSH-CAM gained 0.14 eV at +4, 0.13 eV at +3, 0.09 eV at +2, 0.26 eV at +1, 0.11 eV at 0 and 0.12 eV at −2.", "The following capture's numbers are only for information, and aren't settled, since one of its two states isn't counted as stable. At a charge of +1 the defect can capture an electron from the conduction-band bottom, which frees 3.10 eV. The atoms then move, by 2.4 amu^½ Å in mass-weighted distance, and give 1.78 eV to phonons, so the emission peaks at 1.33 eV. Of that relaxation, 0.28 eV is the correction for the cell's size, mostly for the ions' polarisation beyond it. The motion and its forces are only those within the cell. By the forces that set off that motion, the phonons' mean energy is 61 meV, and so the Huang–Rhys factor is 29. That makes the band 0.77 eV wide at half its height in the cold, and 0.85 eV at 300 K. The two states' parabolas cross 0.25 eV up, which is the classical barrier to capture without light. Any error in DD-RSH-CAM's gap passes into these energies. This capture is at the level (+1/0), 0.97 eV above the valence-band top and 3.10 eV below the conduction-band bottom. That isn't among the levels above, since the state at a charge of +1 misses being stable by 0.29 eV where it comes nearest. In that state, with one unpaired electron and 76% of the atoms' spin on one O, it has 3 O at 1.28 Å, where Ti had 6 O at 1.94 to 1.99 Å (of which 3 O are now 2.86 to 2.98 Å away), and lies 1.1 Å off the site.", "The functionals r²SCAN, HSE06 and DD-RSH-CAM agree that this defect can turn positive (a donor level), and that it is stable at a charge of +4 and 0. A level counts here however deep it is, and needn't dope the crystal. The one level that can be compared is (+4/0): r²SCAN, HSE06 and DD-RSH-CAM put it 20%, 26% and 31% of the way up their gaps, and differ by 11% of the gap. These results aren't independent: each hybrid starts from r²SCAN's structures and spins and tries no other charge, and r²SCAN takes HSE06's band edges.", "Across a series of dopants on Ti's site in this crystal, r²SCAN, HSE06 and DD-RSH-CAM mostly agree on the trend of the levels that all three give as values. Among 10 dopants, 41 pairs of those levels have the same charges and lie at least 5% of the gap apart in some functional, and all three put 37 of these pairs in the same order. That leaves out any level that one of them doesn't settle, on which they may agree less. On whether a dopant can turn positive, negative, both or neither anywhere in the gap, they agree for 12 of the 13 whose stable charges all three give.", "The remaining notes are on the crystal's structure and ground state.", "The crystal lies 14 meV per atom above another structure of this formula, a measured one (COD 7206075) in space group I4_1/amd."]}, "run_times": {"this_property": ["Our DFT code, r²SCAN DFPT permittivity and Born charges with their ground state (6 atoms, 216 k-points, further k-points of its own for the field's response): 11 s on 4 vCPUs (AMD EPYC).", "Our DFT code, RPA@r²SCAN dielectric matrix at one q-point with its ground state (6 atoms, 8 k-points, 560 empty bands, 150 eV screening cutoff): 6 s on 4 vCPUs (AMD EPYC).", "Our DFT code, DD-RSH-CAM single point (6 atoms, 200 k-points): 11 s on 16 vCPUs (AMD EPYC).", "Our DFT code, DD-RSH-CAM's screened stand-in single point with band energies (6 atoms, 200 k-points, bands at 3 k-points): 23 s on 16 vCPUs (AMD EPYC).", "Our DFT code, r²SCAN single point (6 atoms, 144 k-points): 5 s on 4 vCPUs (AMD EPYC).", "Our DFT code, HSE06 single point with band energies (6 atoms, 200 k-points, bands at 3 k-points): 17 s on 16 vCPUs (AMD EPYC).", "Our DFT code, r²SCAN single point with band energies (6 atoms, 490 k-points, bands at 4 k-points): 9 s on 4 vCPUs (Intel Xeon).", "Our DFT code, r²SCAN DFPT Γ-point phonons, permittivity and Born charges with their ground state (6 atoms, 216 k-points, further k-points of its own for the field's response): 23 s on 4 vCPUs (AMD EPYC).", "Our DFT code, r²SCAN DFPT Γ-point phonons with their ground state (6 atoms, 882 k-points): 14 s on 16 vCPUs (AMD EPYC).", "pydefect, finite-size charge corrections, 55 runs: 1 to 4 s each on 4 vCPUs, summing to 2.1 min.", "Its runs, timed or not, include those on the perfect crystal, and the semilocal search for the defect's structures."]}}